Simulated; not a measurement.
{"material": "P4/mbm YB₄(100) on Cmcm ZrSi(001)", "family": "joints between two conductors", "design": {"substrate": "ZrSi", "film": "YB4", "fit": 1}, "method": "One abrupt interface between two stoichiometric slabs in vacuum, at 0 K, with the film strained to the substrate. Indices are on the axes of each space group's standard setting. Each crystal was relaxed beforehand in r²SCAN+rVV10 in VASP. The learned potential PET-MAD ranked its faces and endings, and with D3 chose the arrangement, and but for magnetic metals and some other magnets set the film's thinning and inner displacements and each slab's far face, which DFT holds as they are. r²SCAN+rVV10 in our DFT code (PAW, 480 eV, dipole correction) relaxed up to 6 Å on each side of the interface, and the same atoms of each slab alone, for up to three pairs of endings. The values are those of the pair with the highest work of separation less the cost of its two cuts, which is the potential's less what the bare slabs gain in DFT.", "check_against_measurements": {"summary": "The works were compared with published values for 30 pairs. The 6 pairs of solid elements, whose values rest on estimated surface energies, were 0.27 J/m² off (root mean square), but the 24 of a metal on a carbide, nitride or boride, mostly measured as liquid drops and then raised by 28% (the median by which the solid metals' calculated surface energies exceed their liquids' measured surface tensions), were 1.3 J/m² too high on average, and their differences hardly beat predicting none (1.15 against 1.26 J/m²). The work functions of 41 faces, nearly all of elements, were 0.31 eV off, and 0.11 eV too low on average. Works between other compounds, and the distance, are unchecked. About a fifth of the library was added after this comparison: most of its magnets, ordered alloys and semimetals, every crystal of over 24 atoms, and those with Pr, Nd or a noble gas.", "properties": {"work of separation": {"bar": "missed, with an error in a change of 1.18 J/m², against a bar of 0.45 and 1.44 for predicting no change", "least_change_taken_as_resolved": "1.45 J/m²"}, "contact potential": {"bar": "missed, with an error in a change of 0.41 eV, against a bar of 0.30 and 0.82 for predicting no change", "least_change_taken_as_resolved": "0.45 eV"}}}, "warnings": ["Nothing tests how far the two crystals would react in time, or whether this interface could be grown. Other faces, endings or oxygen contents can give very different values."], "caution": "Some of these results are doubtful; see the notes after them.", "substrate": {"formula": "ZrSi", "space_group": "Cmcm", "lattice_lengths_A": [3.763, 9.933, 3.751], "face": "(001)", "cells_in_the_ending": 1, "outer_planes_before_relaxing": "ZrSi, ZrSi at 1.9 Å", "on_the_relaxed_bare_face": "each element's outermost atom lies at a depth of 0.0 Å for Si and 0.2 Å for Zr", "bare_work_function_eV": 3.61}, "film": {"formula": "YB4", "space_group": "P4/mbm", "lattice_lengths_A": [7.096, 7.096, 4.013], "face": "(100)", "cells_in_the_ending": 1, "outer_planes_before_relaxing": "YB, B at 0.7 Å, B₃ at 1.2 Å, B at 1.6 Å", "on_the_relaxed_bare_face": "each element's outermost atom lies at a depth of 0.0 Å for B and 0.0 Å for Y", "note": "The lattice lengths are the unstrained crystal's, and the bare levels the strained film's.", "bare_work_function_eV": 3.74}, "fit": "4 cells of YB₄(100) on 6 of ZrSi(001), with [012] along [1-10], in 112.1 Å² and 244 atoms; the film is strained by −0.7% and −0.9% in the plane and +0.3% along its normal", "values": {"work_of_separation_J_per_m2": 2.48, "shortest_distance_across_A": 1.99, "contact_potential_eV": 0.14}, "standard_errors": {}, "definitions": {"work_of_separation_J_per_m2": "The energy to part the interface into two relaxed slabs, with the film still strained.", "shortest_distance_across_A": "The shortest distance between an atom of the substrate and one of the film.", "contact_potential_eV": "The film's work function less the substrate's, on the bare faces that join."}, "search": ["the learned potential PET-MAD, with D3's dispersion, relaxed 32 placings, and has a work of separation of 2.71 J/m² for this one", "ZrSi ends, before relaxing and in one cell of its face, in ZrSi, ZrSi at 1.9 Å", "YB₄ ends, before relaxing and in one cell of its face, in YB, B at 0.7 Å, B₃ at 1.2 Å, B at 1.6 Å"], "other_endings": [], "bonding": "shortest distance across 1.99 Å (B–Si, the film's atom first); contacts within 1.17 times their covalent radii and 0.7 Å of both atoms' shortest: B–Si 2.7 per nm² at 1.99–2.25 Å, B–Zr 12.5 per nm² at 2.42–2.96 Å, Y–Si 3.6 per nm² at 2.77–2.94 Å, Y–Zr 2.7 per nm² at 2.79–3.07 Å", "structure": {"cell_A": [[-3.763, 9.933, 0.0], [-9.407, -4.966, 0.0], [0.0, 0.0, 40.32]], "symbols": "Zr Si Zr Si Zr Si Zr Si Zr Si Zr Si Zr Si Zr Si Zr Si Zr Si Zr Si Zr Si Zr Si Zr Si Zr Si Zr Si Zr Si Zr Si Zr Si Zr Si Zr Si Zr Si Zr Si Zr Si Zr Si Zr Si Zr Si Zr Si Zr Si Zr Si Zr Si Zr Si Zr Si Zr Si Zr Si Zr Si Zr Si Zr Si Zr Si Zr Si Zr Si Zr Si Y B B B B B B B B Y Y B B B B B B B B Y Y B B B B B B B B Y Y B B B B B B B B Y Y B B B B B B B B Y Y B B B B B B B B Y Y B B B B B B B B Y Y B B B B B B B B Y Y B B B B B B B B Y Y B B B B B B B B Y Y B B B B B B B B Y Y B B B B B B B B Y Y B B B B B B B B Y Y B B B B B B B B Y Y B B B B B B B B Y Y B B B B B B B B Y", "substrate_atoms": 84, "positions_from_the_learned_potential_A": [[-3.76, -1.44, 7.17], [-7.53, 5.59, 6.98], [-5.64, 6.41, 8.89], [-1.88, -0.76, 8.93], [-3.76, -1.45, 10.8], [-7.53, 5.74, 10.79], [-5.64, 6.41, 12.66], [-1.88, -0.77, 12.66], [-3.78, -1.48, 14.48], [-7.54, 5.72, 14.56], [-5.7, 6.36, 16.46], [-2.0, -0.8, 16.34], [-3.78, -1.33, 18.54], [-7.8, 5.38, 18.59], [-5.65, 3.53, 7.17], [-5.65, 0.62, 6.98], [-3.76, 1.44, 8.89], [-3.76, 4.2, 8.93], [-5.64, 3.52, 10.8], [-5.65, 0.78, 10.79], [-3.76, 1.44, 12.66], [-3.76, 4.19, 12.66], [-5.65, 3.54, 14.53], [-5.66, 0.78, 14.51], [-3.75, 1.45, 16.33], [-3.62, 4.21, 16.33], [-5.49, 3.56, 17.94], [-5.62, 0.81, 18.24], [-3.76, 8.49, 7.17], [-3.77, 5.59, 6.98], [-11.29, 1.44, 8.89], [-11.29, 4.2, 8.93], [-3.76, 8.49, 10.8], [-3.76, 5.74, 10.79], [-11.29, 1.44, 12.66], [-11.29, 4.19, 12.66], [-3.74, 8.51, 14.54], [-3.76, 5.76, 14.52], [-11.22, 1.44, 16.43], [-11.14, 4.19, 16.49], [-3.81, 8.41, 17.95], [-3.65, 5.72, 18.24], [-1.88, 3.53, 7.17], [-1.88, 0.62, 6.98], [-9.41, -3.52, 8.89], [-9.41, -0.76, 8.93], [-1.88, 3.52, 10.8], [-1.88, 0.78, 10.79], [-9.41, -3.52, 12.66], [-9.41, -0.77, 12.66], [-1.85, 3.52, 14.49], [-1.9, 0.76, 14.49], [-9.47, -3.53, 16.35], [-9.49, -0.78, 16.48], [-2.03, 3.48, 18.6], [-1.98, 0.7, 18.17], [-9.41, 3.53, 7.17], [-9.41, 0.62, 6.98], [-7.53, 1.44, 8.89], [-7.53, 4.2, 8.93], [-9.41, 3.52, 10.8], [-9.41, 0.78, 10.79], [-7.53, 1.44, 12.66], [-7.53, 4.19, 12.66], [-9.4, 3.52, 14.51], [-9.41, 0.76, 14.54], [-7.56, 1.4, 16.42], [-7.64, 4.16, 16.48], [-10.35, 3.66, 19.5], [-9.46, 0.79, 18.64], [-7.53, -1.44, 7.17], [-11.29, 5.59, 6.98], [-9.41, 6.41, 8.89], [-5.64, -0.76, 8.93], [-7.53, -1.45, 10.8], [-11.29, 5.74, 10.79], [-9.41, 6.41, 12.66], [-5.64, -0.77, 12.66], [-7.54, -1.44, 14.54], [-11.28, 5.73, 14.55], [-9.41, 6.39, 16.48], [-5.54, -0.77, 16.38], [-7.42, -1.35, 18.03], [-7.78, -4.07, 18.29], [-10.34, 3.68, 33.32], [-7.96, 4.91, 33.34], [-4.88, 3.75, 32.55], [-6.44, 4.34, 32.51], [-7.99, 3.66, 32.16], [-7.16, 5.87, 32.15], [-8.74, 5.21, 31.76], [-10.3, 5.79, 31.46], [-7.34, 4.68, 30.87], [-6.23, 2.13, 30.85], [-9.45, 3.34, 29.85], [-10.61, 5.91, 29.77], [-6.98, 4.54, 29.19], [-5.42, 3.96, 28.81], [-6.67, -2.82, 28.55], [-11.27, 4.89, 28.55], [-9.69, 5.56, 28.27], [-8.14, 4.96, 27.92], [-4.51, 3.62, 27.3], [-7.06, 2.44, 27.25], [-10.35, 3.69, 26.29], [-7.8, 4.86, 26.24], [-4.84, 3.72, 25.62], [-6.4, 4.32, 25.25], [-7.97, 3.65, 24.99], [-7.13, 5.87, 24.98], [-8.71, 5.2, 24.72], [-10.26, 5.79, 24.38], [-7.32, 4.67, 23.72], [-6.16, 2.11, 23.65], [-9.47, 3.35, 22.73], [-10.58, 5.91, 22.72], [-7.01, 4.54, 22.0], [-5.43, 3.96, 21.69], [-6.66, -2.83, 21.43], [-11.28, 4.89, 21.52], [-9.71, 5.57, 21.13], [-8.21, 4.9, 20.75], [-4.51, 3.6, 20.15], [-7.16, 2.4, 20.21], [-2.34, 4.92, 33.32], [-9.37, 1.19, 33.34], [-6.29, 0.02, 32.55], [-7.85, 0.61, 32.51], [-9.4, -0.06, 32.16], [-8.57, 2.15, 32.15], [-10.15, 1.48, 31.76], [-11.71, 2.06, 31.46], [-8.75, 0.95, 30.87], [-7.64, -1.59, 30.85], [-10.86, -0.38, 29.85], [-12.02, 2.19, 29.77], [-8.39, 0.81, 29.19], [-6.83, 0.23, 28.81], [-11.84, 3.39, 28.55], [-3.28, 6.14, 28.55], [-11.1, 1.83, 28.27], [-9.55, 1.23, 27.92], [-5.92, -0.1, 27.3], [-8.47, -1.28, 27.25], [-2.35, 4.93, 26.29], [-9.22, 1.14, 26.24], [-6.26, -0.01, 25.62], [-7.81, 0.6, 25.26], [-9.38, -0.07, 24.99], [-8.54, 2.15, 24.99], [-10.12, 1.47, 24.73], [-11.68, 2.04, 24.37], [-8.72, 0.95, 23.74], [-7.54, -1.62, 23.72], [-10.93, -0.34, 22.72], [-12.02, 2.17, 22.7], [-8.4, 0.87, 22.04], [-6.82, 0.23, 21.68], [-11.86, 3.4, 21.52], [-3.28, 6.16, 21.41], [-11.14, 1.86, 21.12], [-9.57, 1.35, 20.78], [-5.87, -0.15, 20.08], [-8.63, -1.27, 20.55], [-5.16, -2.53, 33.32], [-2.79, -1.3, 33.34], [-3.47, 7.47, 32.55], [-5.02, 8.06, 32.51], [-6.58, 7.39, 32.16], [-1.98, -0.34, 32.15], [-3.56, -1.0, 31.76], [-5.13, -0.42, 31.46], [-5.93, 8.4, 30.87], [-4.82, 5.85, 30.85], [-8.04, 7.07, 29.85], [-5.43, -0.3, 29.77], [-5.57, 8.26, 29.19], [-4.01, 7.68, 28.81], [-5.25, 0.91, 28.55], [-6.1, -1.31, 28.55], [-4.52, -0.65, 28.27], [-2.96, -1.25, 27.92], [-3.1, 7.35, 27.3], [-5.65, 6.17, 27.25], [-5.18, -2.52, 26.29], [-2.63, -1.34, 26.24], [-3.43, 7.44, 25.62], [-4.99, 8.04, 25.27], [-6.57, 7.38, 24.99], [-1.97, -0.33, 25.0], [-3.54, -1.01, 24.72], [-5.1, -0.43, 24.33], [-5.9, 8.39, 23.77], [-4.75, 5.83, 23.68], [-8.07, 7.08, 22.67], [-5.42, -0.32, 22.64], [-5.59, 8.27, 22.09], [-4.02, 7.69, 21.76], [-5.24, 0.89, 21.38], [-6.09, -1.33, 21.37], [-4.49, -0.66, 21.07], [-2.94, -1.31, 20.87], [-3.15, 7.42, 20.17], [-5.64, 6.23, 20.24], [-3.75, 1.2, 33.32], [-1.38, 2.43, 33.34], [-7.7, -3.7, 32.55], [-9.26, -3.11, 32.51], [-1.41, 1.18, 32.16], [-9.98, -1.58, 32.15], [-2.15, 2.72, 31.76], [-3.72, 3.31, 31.46], [-10.16, -2.77, 30.87], [-12.81, 4.61, 30.85], [-2.87, 0.86, 29.85], [-4.02, 3.43, 29.77], [-9.8, -2.91, 29.19], [-8.24, -3.49, 28.81], [-3.84, 4.63, 28.55], [-4.69, 2.41, 28.55], [-3.11, 3.07, 28.27], [-1.55, 2.48, 27.92], [-7.33, -3.83, 27.3], [-0.47, -0.04, 27.25], [-3.77, 1.2, 26.29], [-1.22, 2.38, 26.24], [-7.67, -3.73, 25.62], [-9.22, -3.13, 25.28], [-1.4, 1.17, 25.01], [-9.96, -1.57, 25.0], [-2.13, 2.72, 24.73], [-3.69, 3.3, 24.36], [-10.14, -2.79, 23.78], [-12.73, 4.59, 23.74], [-2.92, 0.9, 22.71], [-4.03, 3.43, 22.67], [-9.84, -2.91, 22.13], [-8.24, -3.49, 21.8], [-3.85, 4.64, 21.42], [-4.68, 2.4, 21.42], [-3.12, 3.09, 21.09], [-1.52, 2.56, 20.89], [-7.38, -3.83, 20.25], [-0.53, 0.06, 20.43]], "relaxed_positions_A": [[-3.76, -1.44, 7.17], [-7.53, 5.59, 6.98], [-5.64, 6.41, 8.89], [-1.88, -0.76, 8.93], [-3.76, -1.45, 10.8], [-7.53, 5.74, 10.79], [-5.64, 6.41, 12.66], [-1.88, -0.77, 12.66], [-3.78, -1.46, 14.5], [-7.55, 5.71, 14.57], [-5.68, 6.35, 16.47], [-2.0, -0.79, 16.37], [-3.75, -1.32, 18.59], [-7.81, 5.5, 18.59], [-5.65, 3.53, 7.17], [-5.65, 0.62, 6.98], [-3.76, 1.44, 8.89], [-3.76, 4.2, 8.93], [-5.64, 3.52, 10.8], [-5.65, 0.78, 10.79], [-3.76, 1.44, 12.66], [-3.76, 4.19, 12.66], [-5.65, 3.56, 14.53], [-5.67, 0.78, 14.53], [-3.76, 1.47, 16.35], [-3.61, 4.21, 16.37], [-5.48, 3.58, 17.97], [-5.62, 0.83, 18.28], [-3.76, 8.49, 7.17], [-3.77, 5.59, 6.98], [-11.29, 1.44, 8.89], [-11.29, 4.2, 8.93], [-3.76, 8.49, 10.8], [-3.76, 5.74, 10.79], [-11.29, 1.44, 12.66], [-11.29, 4.19, 12.66], [-3.75, 8.51, 14.54], [-3.75, 5.76, 14.53], [-11.22, 1.45, 16.45], [-11.14, 4.18, 16.51], [-3.81, 8.41, 17.98], [-3.63, 5.74, 18.27], [-1.88, 3.53, 7.17], [-1.88, 0.62, 6.98], [-9.41, -3.52, 8.89], [-9.41, -0.76, 8.93], [-1.88, 3.52, 10.8], [-1.88, 0.78, 10.79], [-9.41, -3.52, 12.66], [-9.41, -0.77, 12.66], [-1.85, 3.52, 14.5], [-1.9, 0.76, 14.49], [-9.46, -3.53, 16.35], [-9.48, -0.78, 16.49], [-2.02, 3.49, 18.66], [-1.96, 0.73, 18.2], [-9.41, 3.53, 7.17], [-9.41, 0.62, 6.98], [-7.53, 1.44, 8.89], [-7.53, 4.2, 8.93], [-9.41, 3.52, 10.8], [-9.41, 0.78, 10.79], [-7.53, 1.44, 12.66], [-7.53, 4.19, 12.66], [-9.41, 3.53, 14.52], [-9.4, 0.76, 14.55], [-7.57, 1.41, 16.44], [-7.66, 4.17, 16.53], [-10.32, 3.62, 19.48], [-9.42, 0.77, 18.63], [-7.53, -1.44, 7.17], [-11.29, 5.59, 6.98], [-9.41, 6.41, 8.89], [-5.64, -0.76, 8.93], [-7.53, -1.45, 10.8], [-11.29, 5.74, 10.79], [-9.41, 6.41, 12.66], [-5.64, -0.77, 12.66], [-7.53, -1.43, 14.55], [-11.29, 5.72, 14.55], [-9.43, 6.4, 16.47], [-5.52, -0.77, 16.41], [-7.41, -1.34, 18.04], [-7.76, -4.08, 18.32], [-10.34, 3.66, 33.34], [-7.96, 4.89, 33.36], [-4.88, 3.73, 32.57], [-6.43, 4.32, 32.53], [-7.99, 3.64, 32.18], [-7.16, 5.85, 32.18], [-8.74, 5.19, 31.78], [-10.3, 5.77, 31.49], [-7.34, 4.66, 30.89], [-6.23, 2.11, 30.87], [-9.45, 3.32, 29.88], [-10.61, 5.89, 29.79], [-6.98, 4.52, 29.21], [-5.42, 3.94, 28.83], [-6.66, -2.84, 28.57], [-11.27, 4.88, 28.57], [-9.69, 5.54, 28.3], [-8.14, 4.94, 27.95], [-4.51, 3.6, 27.32], [-7.06, 2.43, 27.27], [-10.35, 3.67, 26.31], [-7.8, 4.84, 26.26], [-4.84, 3.7, 25.64], [-6.39, 4.3, 25.28], [-7.97, 3.64, 25.01], [-7.14, 5.85, 25.0], [-8.71, 5.18, 24.74], [-10.27, 5.76, 24.4], [-7.31, 4.65, 23.74], [-6.17, 2.08, 23.71], [-9.49, 3.34, 22.79], [-10.58, 5.9, 22.73], [-7.0, 4.53, 22.02], [-5.43, 3.93, 21.71], [-6.66, -2.85, 21.43], [-11.27, 4.87, 21.53], [-9.7, 5.55, 21.15], [-8.2, 4.9, 20.79], [-4.54, 3.56, 20.2], [-7.15, 2.4, 20.26], [-2.34, 4.9, 33.34], [-9.37, 1.17, 33.36], [-6.29, 0.01, 32.57], [-7.85, 0.59, 32.53], [-9.4, -0.08, 32.18], [-8.57, 2.13, 32.18], [-10.15, 1.46, 31.78], [-11.71, 2.05, 31.49], [-8.75, 0.93, 30.89], [-7.64, -1.61, 30.87], [-10.86, -0.4, 29.88], [-12.02, 2.17, 29.79], [-8.39, 0.79, 29.21], [-6.83, 0.21, 28.83], [-11.84, 3.37, 28.57], [-3.27, 6.12, 28.57], [-11.1, 1.81, 28.3], [-9.55, 1.21, 27.95], [-5.92, -0.12, 27.32], [-8.47, -1.3, 27.27], [-2.35, 4.91, 26.31], [-9.21, 1.12, 26.26], [-6.25, -0.03, 25.64], [-7.81, 0.58, 25.29], [-9.38, -0.09, 25.01], [-8.54, 2.13, 25.01], [-10.12, 1.45, 24.74], [-11.69, 2.02, 24.4], [-8.71, 0.93, 23.76], [-7.58, -1.65, 23.74], [-10.93, -0.34, 22.76], [-12.01, 2.15, 22.72], [-8.4, 0.83, 22.06], [-6.83, 0.2, 21.7], [-11.84, 3.38, 21.52], [-3.27, 6.13, 21.42], [-11.13, 1.84, 21.13], [-9.56, 1.33, 20.81], [-5.87, -0.12, 20.11], [-8.64, -1.33, 20.54], [-5.16, -2.55, 33.34], [-2.79, -1.32, 33.36], [-3.47, 7.45, 32.57], [-5.02, 8.04, 32.53], [-6.58, 7.37, 32.18], [-1.98, -0.35, 32.18], [-3.56, -1.02, 31.78], [-5.13, -0.44, 31.49], [-5.93, 8.38, 30.89], [-4.82, 5.84, 30.87], [-8.04, 7.05, 29.88], [-5.43, -0.32, 29.79], [-5.57, 8.24, 29.21], [-4.01, 7.66, 28.83], [-5.25, 0.89, 28.57], [-6.1, -1.33, 28.57], [-4.52, -0.67, 28.3], [-2.96, -1.27, 27.95], [-3.1, 7.33, 27.32], [-5.65, 6.15, 27.27], [-5.18, -2.54, 26.31], [-2.63, -1.36, 26.26], [-3.43, 7.42, 25.64], [-4.99, 8.03, 25.3], [-6.57, 7.36, 25.01], [-1.97, -0.35, 25.02], [-3.55, -1.03, 24.74], [-5.11, -0.45, 24.36], [-5.89, 8.37, 23.79], [-4.75, 5.83, 23.72], [-8.08, 7.05, 22.72], [-5.42, -0.35, 22.65], [-5.58, 8.24, 22.12], [-4.01, 7.66, 21.77], [-5.25, 0.88, 21.42], [-6.09, -1.35, 21.35], [-4.48, -0.67, 21.11], [-2.94, -1.32, 20.92], [-3.14, 7.39, 20.18], [-5.63, 6.22, 20.27], [-3.75, 1.18, 33.34], [-1.37, 2.41, 33.36], [-7.7, -3.72, 32.57], [-9.26, -3.13, 32.53], [-1.41, 1.16, 32.18], [-9.98, -1.6, 32.18], [-2.15, 2.7, 31.78], [-3.72, 3.29, 31.49], [-10.16, -2.79, 30.89], [-12.81, 4.59, 30.87], [-2.86, 0.84, 29.88], [-4.02, 3.41, 29.79], [-9.8, -2.93, 29.21], [-8.24, -3.51, 28.83], [-3.84, 4.61, 28.57], [-4.69, 2.39, 28.57], [-3.11, 3.06, 28.3], [-1.55, 2.46, 27.95], [-7.33, -3.84, 27.32], [-0.47, -0.06, 27.27], [-3.76, 1.18, 26.31], [-1.22, 2.36, 26.26], [-7.67, -3.75, 25.64], [-9.22, -3.15, 25.3], [-1.4, 1.15, 25.03], [-9.96, -1.6, 25.02], [-2.14, 2.7, 24.75], [-3.69, 3.29, 24.39], [-10.14, -2.81, 23.8], [-12.74, 4.57, 23.76], [-2.92, 0.87, 22.75], [-4.02, 3.41, 22.7], [-9.84, -2.95, 22.14], [-8.24, -3.51, 21.82], [-3.85, 4.61, 21.44], [-4.69, 2.38, 21.47], [-3.12, 3.06, 21.12], [-1.53, 2.54, 20.91], [-7.37, -3.87, 20.26], [-0.52, 0.03, 20.45]], "largest_force_eV_per_A": 0.031}, "notes_on_the_results": {"warnings": ["The joined cell has rearranged, moving an atom of Zr in ZrSi by 1.5 Å, and another search could end elsewhere."]}, "run_times": ["structure search with the learned potential PET-MAD and D3 (244 atoms): 642 s on 16 vCPUs (AMD EPYC).", "r²SCAN+rVV10 relaxation of a slab in our DFT code, 3 runs (84 to 244 atoms): 133 to 584 s each on 16 vCPUs (Intel Xeon).", "r²SCAN+rVV10 single point of a slab in our DFT code (244 atoms): 469 s on 60 vCPUs (Intel Xeon).", "r²SCAN+rVV10 single point of a slab in our DFT code, 2 runs (84 to 160 atoms): 73 to 226 s each on 16 vCPUs (AMD EPYC, Intel Xeon)."]}